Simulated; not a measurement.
{"formula": "CaGeBi", "space_group": "Cmcm", "property": "relaxed structure and formation energy", "method": {"name": "r²SCAN+rVV10", "program": "dft"}, "notes": ["The values with spin–orbit coupling rest on a further run, with no atom moved. All the others leave it out.", "The hull is built from a list of measured and predicted phases of these elements, in the same method. Most of those were relaxed by a learned potential and then loosely by DFT, which in a few left the potential's cell as it was.", "Without spin–orbit coupling, which lowers free atoms of Tl, Pb, Bi and Po, the cohesive energy is too high.", "The states at the Fermi level are averaged over about 0.1 eV.", "The formation energy is relative to fcc Ca, diamond Ge and rhombohedral Bi.", "Our list of phases has no other structure of this formula, so none was compared."], "structure": {"cell": {"a": 4.363, "b": 18.055, "c": 4.099}, "sites": [["Ca", "4c", 0, 0.092, 0.25], ["Ge", "4c", 0, 0.4568, 0.25], ["Bi", "4c", 0, 0.2856, 0.25]], "relaxed_in": "r²SCAN+rVV10", "before_relaxation": {"source": "a calculated one from the Alexandria database", "space_group": "Cmcm", "cell": {"a": 4.325, "b": 18.538, "c": 4.101}, "sites": [["Ca", "4c", 0, 0.094, 0.25], ["Ge", "4c", 0, 0.4575, 0.25], ["Bi", "4c", 0, 0.2939, 0.25]]}}, "values": {"formation_energy_eV_per_atom": -0.489, "energy_above_hull_meV_per_atom": 136, "cohesive_energy_eV_per_atom": 3.43, "band_gap_eV": 0.0, "states_at_fermi_level_per_eV_per_atom": 0.36, "unenhanced_sommerfeld_coefficient_mJ_per_K2_per_mol_of_atoms": 0.86, "density_g_per_cm3": 6.62, "volume_Å3_per_atom": 26.9, "magnetic_order": "none", "formation_energy_with_spin_orbit_eV_per_atom": -0.483, "band_gap_with_spin_orbit_eV": 0.0, "states_at_fermi_level_with_spin_orbit_per_eV_per_atom": 0.38, "dimensions_of_bonding": 3, "is_polar": false, "nearest_neighbours_Å": {"Ge–Ge": 2.58, "Ge–Bi": 3.09, "Ca–Ge": 3.12}, "neighbours": {"Ca": "6 Ge (4 at 3.12 and 2 at 3.27 Å) and 5 Bi (1 at 3.49 and 4 at 3.72 Å)", "Ge": "2 Ge at 2.58 Å (105° apart), 1 Bi at 3.09 Å and 6 Ca (4 at 3.12 and 2 at 3.27 Å)", "Bi": "1 Ge at 3.09 Å, 4 Bi at 3.26 Å and 5 Ca (1 at 3.49 and 4 at 3.72 Å)"}, "shortest_distances_of_other_pairs_Å": {"Ca–Ca": 3.9}, "lowest_mixture_of_other_formulas": [{"formula": "Ca11Bi10", "space_group": "I4/mmm", "share_of_atoms": 0.583, "formation_energy_eV_per_atom": -0.98, "structure_is_from": "the Materials Project"}, {"formula": "Ge", "share_of_atoms": 0.333}, {"formula": "CaBi2", "space_group": "Cmcm", "share_of_atoms": 0.083, "formation_energy_eV_per_atom": -0.641, "structure_is_from": "the Materials Project"}], "energy_above_that_mixture_meV_per_atom": 136}, "notes_on_the_results": {"notes": ["DFT reaches this structure both by itself and after a learned potential has taken the relaxation's first steps. No distortion of lower symmetry was looked for, except any that an order of spins or orbitals brings, so the crystal may be unstable against one.", "No moments survive from a start with parallel spins."], "on_the_method": {"known_error": "On compounds with a large volume per atom in our tests, it missed measured formation enthalpies by 0.06 eV per atom and volumes by 1.7% on average. Its competing phases and elements may have used any of our builds. Put on one zero, their energies agreed within 0.13 meV per atom in nine of ten, but about one magnetic run in fifty ended in another state."}}, "run_times": {"relaxation_and_ground_state": ["The learned potential PET-MAD, first guess at the structure, which DFT may not use (6 atoms): 12 s on 4 vCPUs (AMD EPYC).", "r²SCAN+rVV10 single point, 5 runs (6 atoms): from 7 s (192 k-points, light settings) to 22 s (192 k-points, spin-polarised, light settings) on 4 vCPUs (Intel Xeon), summing to 77 s.", "r²SCAN+rVV10 relaxation (6 atoms, 280 k-points, 6 steps): 7 s on 16 vCPUs (Intel Xeon).", "r²SCAN+rVV10 relaxation (6 atoms, 100 k-points, 7 steps): 13 s on 4 vCPUs (Intel Xeon).", "r²SCAN+rVV10 single point with band energies (6 atoms, 270 k-points, bands at 238 k-points): 12 s on 16 vCPUs (Intel Xeon).", "r²SCAN+rVV10 single point with density of states (6 atoms, 140 k-points, 1,120-point k-mesh for the density of states): 6 s on 16 vCPUs (Intel Xeon).", "r²SCAN+rVV10+SOC single point with density of states (6 atoms, 140 k-points, 1,120-point k-mesh for the density of states): 32 s on 16 vCPUs (Intel Xeon).", "Together these used 22 vCPU-minutes."]}}